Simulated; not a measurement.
{"formula": "SrRuGe3", "space_group": "I4mm", "property": "relaxed structure and formation energy", "method": {"name": "r²SCAN", "program": "dft", "known_error": "On alloys and other crystals with few anions or none in our tests, it missed measured formation enthalpies by 0.05 eV per atom and volumes by 1.5% on average. Its competing phases and elements may have used any of our builds. Put on one zero, their energies agreed within 0.13 meV per atom in nine of ten, but about one magnetic run in fifty ended in another state."}, "notes": ["A learned potential took the relaxation's first steps, and DFT finished it. No distortion of lower symmetry was looked for, except any that an order of spins or orbitals brings, so the crystal may be unstable against one.", "The hull is built from a list of measured and predicted phases of these elements, in the same method. Most of those were relaxed by a learned potential and then loosely by DFT, which in a few left the potential's cell as it was.", "In our tests the cohesive energies of 22 transition metals missed by 0.4 eV per atom on average, and a compound carries its elements' errors in proportion.", "The states at the Fermi level are averaged over about 0.1 eV.", "A label such as Ge1 counts that element's sites, in the structure's order.", "The formation energy is relative to fcc Sr (ferromagnetic in r²SCAN, unlike the real metal; the moments lower that metal by about 8 meV per Sr atom), hcp Ru and diamond Ge.", "Our list of phases has no other structure of this formula, so none was compared."], "structure": {"cell": {"a": 4.47, "c": 10.153}, "sites": [["Sr", "2a", 0, 0, 0], ["Ru", "2a", 0, 0, 0.3484], ["Ge", "2a", 0, 0, 0.5829], ["Ge", "4b", 0, 0.5, 0.2464]], "relaxed_in": "r²SCAN", "before_relaxation": {"source": "a calculated one from the Alexandria database", "space_group": "I4mm", "cell": {"a": 4.507, "c": 10.23}, "sites": [["Sr", "2a", 0, 0, 0], ["Ru", "2a", 0, 0, 0.3488], ["Ge", "2a", 0, 0, 0.5835], ["Ge", "4b", 0, 0.5, 0.2479]]}}, "values": {"formation_energy_eV_per_atom": -0.423, "energy_above_hull_meV_per_atom": 63, "cohesive_energy_eV_per_atom": 4.37, "band_gap_eV": 0.0, "states_at_fermi_level_per_eV_per_atom": 0.53, "unenhanced_sommerfeld_coefficient_mJ_per_K2_per_mol_of_atoms": 1.26, "density_g_per_cm3": 6.66, "volume_Å3_per_atom": 20.28, "magnetic_order": "none", "dimensions_of_bonding": 3, "is_polar": true, "nearest_neighbours_Å": {"Ru–Ge": 2.38, "Sr–Ge": 3.27}, "neighbours": {"Sr": "12 Ge (4 at 3.27, 4 at 3.35 and 4 at 3.41 Å) and 5 Ru (4 at 3.52 and 1 at 3.54 Å)", "Ru": "5 Ge (1 at 2.38 and 4 at 2.46 Å) and 5 Sr (4 at 3.52 and 1 at 3.54 Å)", "Ge1": "1 Ru at 2.38 Å, 4 Ge at 2.78 Å and 4 Sr at 3.27 Å", "Ge2": "2 Ru at 2.46 Å (130° apart), 2 Ge at 2.78 Å and 4 Sr (2 at 3.35 and 2 at 3.41 Å) [4 more Ge at 3.16 Å]"}, "lowest_mixture_of_other_formulas": [{"formula": "SrGe2", "space_group": "P-3m1", "share_of_atoms": 0.5, "formation_energy_eV_per_atom": -0.572, "structure_is_from": "the Materials Project"}, {"formula": "Ru2Ge3", "space_group": "Pbcn", "share_of_atoms": 0.333, "formation_energy_eV_per_atom": -0.326, "structure_is_from": "the Materials Project"}, {"formula": "SrRu2Ge2", "space_group": "I4/mmm", "share_of_atoms": 0.167, "formation_energy_eV_per_atom": -0.547, "structure_is_from": "the Materials Project"}], "energy_above_that_mixture_meV_per_atom": 63}, "notes_on_the_results": {"notes": ["The relaxed crystal is itself among the listed phases, one from Alexandria.", "No lower state came from starting with parallel or opposed spins."]}, "run_times": {"relaxation_and_ground_state": ["The learned potential PET-MAD, first guess at the structure, which DFT may not use (5 atoms): 15 s on 4 vCPUs (AMD EPYC).", "r²SCAN single point, 10 runs: from 7 s (5 atoms, 400 k-points, light settings) to 21 s (10 atoms, 216 k-points, spin-polarised, light settings) on 4 vCPUs (AMD EPYC), summing to 2.0 min.", "r²SCAN single point (10 atoms, 256 k-points, spin-polarised, light settings): 12 s on 16 vCPUs (AMD EPYC).", "r²SCAN relaxation (5 atoms, 400 k-points, 6 steps): 17 s on 4 vCPUs (AMD EPYC).", "r²SCAN single point with band energies (5 atoms, 512 k-points, bands at 199 k-points): 21 s on 4 vCPUs (AMD EPYC).", "Together these used 15 vCPU-minutes."]}}